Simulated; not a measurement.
{"material": "AgZn on SiGe(110)", "family": "metallic compounds on silicon and germanium", "design": {"semiconductor": "SiGe", "face": "(110)", "contact": "AgZn"}, "name": "AgZn on SiGe(110)", "semiconductor": "SiGe", "semiconductor_face": "(110)", "contact": "AgZn", "contact_structure": "relaxed from COD 9008800", "contact_space_group": "Pm-3m", "spin": "none, so any magnetic order is left out", "terminating_element": null, "segregated_element": null, "method": "Periodic cells of alternating semiconductor and contact, each with two interfaces and its own orientation of the contact, which takes the strain. The learned potential PET-MAD chose each cell's endings and arrangement. Our DFT code then relaxed all but the semiconductor's middle in r²SCAN (PAW, 480 eV). A barrier joins r²SCAN's Fermi level to the bulk's HSE06 band edges through the electrostatic potential in that middle, with spin–orbit coupling in the valence edge. It and the interface energy are means of the cell's two interfaces. The interface energy is against the bulk semiconductor and the strained contact, whose strain energy is the learned potential's, at the chemical potentials given, which are in the middle of any range that is left free, and against the pure element for any added atoms. That with no reservoir has each cell at the potentials that favour it least, of those that the two crystals allow. A relaxation has settled once its forces are under 0.12 eV/Å and the next step promises under 0.03 eV, or once they are under 0.35 eV/Å and two steps have gained under 0.03 eV.", "check_against_measurements": {"summary": "This method failed its comparison with measurements on such contacts. Against published barriers of 12 compound contacts on Si and Ge, half of them sputtered nitrides and most with one reading, it was 0.30 eV off (root mean square). The difference between two contacts was 0.36 eV off, which is worse than the 0.26 eV of predicting none, and had the right sign in only 7 of 18 pairs that differ by 0.2 eV or more. Three of the nitrides, including the worst miss, had an amorphous layer at the interface, which the calculation lacks, but it fails without them too. SiGe and interface energies are unchecked. So these values are this method's, and aren't known to be a real contact's.", "properties": {}}, "notes": ["every interface is clean and at 0 K; the search lets the outer 3 to 4 Å of each crystal mix, which for a reactive metal can take up most or all of the contact, as that may be only 11 Å thick", "the search is short and can miss the lowest arrangement, and the barriers have no image lowering or band bending", "the k-mesh is shifted to leave out the zone's centre, so states at a band's very edge aren't sampled; a negative barrier means that the Fermi level lies in the band, and its size is rough", "VASP supplied the band edges' small steps from the k-mesh to the true extrema, and the spin–orbit shift", "SiGe is an ordered crystal, which stands for the alloy with equal parts"], "electron_barrier_eV": 0.84, "hole_barrier_eV": 0.19, "hse06_band_gap_eV": 1.03, "interface_energy_J_per_m2": 0.83, "interface_energy_with_no_reservoir_J_per_m2": 0.84, "values_are": "means over the cells", "cells_without_a_result": 0, "barrier_standard_error_eV": 0.07, "barrier_standard_error_is": "from the 0.14 eV by which such a contact's cells usually scatter", "chemical_potentials_against_the_elements_eV": {"Si": 0.01, "Ge": 0.01, "Ag": -0.03, "Zn": -0.03}, "cells": [{"contact_face": "(100)", "contact_strains_percent": [1.9, -3.9], "area_angstrom2": 87.0, "formula": "Ag37Ge52Si52Zn46", "electron_barrier_eV": 0.85, "hole_barrier_eV": 0.18, "interface_energy_J_per_m2": 0.8, "k_mesh": [4, 4, 1], "largest_force_eV_per_angstrom": 0.037, "relaxation_settled": true, "thickest_mixed_layer_angstrom": 0.0, "contact_atoms": 83, "contact_atoms_over_3.6_angstrom_from_the_semiconductors": 63, "structure_from_the_learned_potential": {"lattice_angstrom": [[7.841, 5.545, 0.0], [-7.841, 5.545, 0.0], [3.467, -0.637, 41.0]], "species": ["Zn", "Zn", "Zn", "Zn", "Zn", "Zn", "Zn", "Zn", "Zn", "Ag", "Ag", "Ag", "Ag", "Ag", "Ag", "Ag", "Ag", "Ag", "Zn", "Zn", "Zn", "Zn", "Zn", "Zn", "Zn", "Zn", "Zn", "Zn", "Si", "Ge", "Si", "Ge", "Si", "Ge", "Si", "Ge", "Ge", "Si", "Ge", "Ge", "Si", "Si", "Ge", "Si", "Si", "Si", "Si", "Ge", "Si", "Ge", "Ge", "Ge", "Si", "Si", "Si", "Si", "Ge", "Ge", "Ge", "Ge", "Si", "Si", "Si", "Si", "Ge", "Ge", "Ge", "Ge", "Si", "Si", "Si", "Si", "Ge", "Ge", "Ge", "Ge", "Si", "Si", "Si", "Si", "Ge", "Ge", "Ge", "Ge", "Si", "Si", "Si", "Si", "Ge", "Ge", "Ge", "Ge", "Si", "Si", "Si", "Si", "Ge", "Ge", "Ge", "Ge", "Si", "Si", "Si", "Si", "Ge", "Ge", "Ge", "Ge", "Ge", "Ge", "Ge", "Ge", "Si", "Si", "Si", "Si", "Si", "Ge", "Si", "Si", "Ge", "Ge", "Si", "Ge", "Ge", "Si", "Ge", "Si", "Ge", "Si", "Ge", "Si", "Ag", "Zn", "Zn", "Zn", "Zn", "Zn", "Zn", "Zn", "Zn", "Zn", "Ag", "Ag", "Ag", "Ag", "Ag", "Ag", "Ag", "Ag", "Ag", "Zn", "Zn", "Zn", "Zn", "Zn", "Zn", "Zn", "Zn", "Zn", "Ag", "Ag", "Ag", "Ag", "Ag", "Ag", "Ag", "Ag", "Ag", "Zn", "Zn", "Zn", "Zn", "Zn", "Zn", "Zn", "Zn", "Zn", "Ag", "Ag", "Ag", "Ag", "Ag", "Ag", "Ag", "Ag", "Ag"], "cartesian_positions_angstrom": [[4.151, 5.358, -17.375], [1.736, 7.164, -17.35], [-0.987, 9.028, -17.344], [-0.161, 4.599, -17.251], [-1.85, 2.367, -17.255], [-2.688, 6.477, -17.225], [-4.313, 4.087, -17.21], [-7.11, 6.015, -17.247], [2.344, 2.851, -17.246], [-3.222, 8.74, -15.79], [1.22, 9.314, -15.791], [-0.428, 6.886, -15.755], [6.308, 5.625, -15.76], [3.868, 7.446, -15.649], [2.011, 5.052, -15.675], [-4.898, 6.252, -15.638], [0.192, 2.526, -15.466], [-2.186, 4.436, -15.426], [-1.006, 9.034, -14.234], [-4.532, 4.026, -14.174], [2.489, 2.932, -14.176], [4.111, 5.332, -13.999], [1.755, 7.167, -13.985], [-1.932, 1.848, -13.912], [-7.334, 5.741, -13.967], [-0.032, 5.102, -13.927], [-2.433, 6.775, -13.937], [-4.865, 6.273, -12.953], [-2.011, 8.254, -11.934], [0.057, 9.762, -11.888], [1.929, 8.245, -11.838], [3.974, 4.237, -11.799], [-1.954, 2.799, -11.773], [0.036, 4.126, -11.748], [2.049, 2.765, -11.724], [-3.968, 4.143, -11.682], [-1.925, 6.93, -9.883], [-0.027, 11.088, -9.867], [5.873, 6.956, -9.813], [1.959, 6.92, -9.824], [0.021, 5.52, -9.811], [3.931, 5.561, -9.812], [-5.883, 6.916, -9.766], [-3.914, 5.558, -9.762], [-1.957, 8.309, -7.896], [1.962, 8.319, -7.87], [-1.945, 2.766, -7.833], [-0.001, 9.707, -7.882], [1.956, 2.783, -7.825], [3.927, 4.161, -7.859], [0.0, 4.171, -7.828], [-3.904, 4.147, -7.818], [-3.915, 5.549, -5.875], [0.002, -0.011, -5.896], [-0.0, 5.555, -5.873], [3.92, 5.541, -5.887], [1.963, 6.94, -5.894], [-1.956, 6.945, -5.902], [5.886, 6.922, -5.876], [-5.88, 6.927, -5.875], [-1.96, 8.317, -3.921], [1.96, 2.772, -3.921], [1.96, 8.317, -3.921], [-1.96, 2.772, -3.921], [-3.921, 4.158, -3.921], [0.0, 9.703, -3.921], [0.0, 4.158, -3.921], [3.921, 4.158, -3.921], [0.0, 0.0, -1.96], [3.921, 5.545, -1.96], [-3.921, 5.545, -1.96], [0.0, 5.545, -1.96], [-1.96, 6.931, -1.96], [-5.881, 6.931, -1.96], [1.96, 6.931, -1.96], [5.881, 6.931, -1.96], [1.96, 2.772, 0.0], [-1.96, 2.772, 0.0], [-1.96, 8.317, 0.0], [1.96, 8.317, 0.0], [0.0, 9.703, 0.0], [3.921, 4.158, 0.0], [-3.921, 4.158, 0.0], [0.0, 4.158, 0.0], [3.921, 5.545, 1.96], [0.0, 5.545, 1.96], [-7.841, 5.545, 1.96], [-3.921, 5.545, 1.96], [-5.881, 6.931, 1.96], [5.881, 6.931, 1.96], [-1.96, 6.931, 1.96], [1.96, 6.931, 1.96], [-1.96, 2.772, 3.921], [1.96, 8.317, 3.921], [1.96, 2.772, 3.921], [-1.96, 8.317, 3.921], [3.921, 4.158, 3.921], [0.0, 4.158, 3.921], [0.0, 9.703, 3.921], [-3.921, 4.158, 3.921], [-0.004, 5.532, 5.898], [-3.925, 5.539, 5.888], [3.92, 5.548, 5.877], [-0.003, 0.01, 5.874], [5.88, 6.942, 5.9], [1.955, 6.927, 5.877], [-5.88, 6.939, 5.894], [-1.96, 6.923, 5.878], [3.926, 4.154, 7.828], [-0.009, 9.71, 7.828], [-3.926, 4.159, 7.86], [-0.006, 4.157, 7.882], [1.948, 8.32, 7.832], [-1.957, 8.31, 7.836], [1.957, 2.771, 7.871], [-1.968, 2.766, 7.89], [3.912, 5.547, 9.795], [1.946, 6.917, 9.786], [-3.922, 5.56, 9.813], [-0.008, 11.073, 9.803], [-1.97, 6.937, 9.803], [-5.902, 6.912, 9.824], [-0.028, 5.534, 9.866], [5.891, 6.933, 9.875], [3.884, 4.063, 11.668], [2.003, 8.37, 11.702], [-0.009, 9.693, 11.745], [-1.948, 8.302, 11.77], [-3.883, 4.245, 11.805], [1.91, 2.678, 11.843], [0.04, 4.201, 11.881], [-2.023, 2.713, 11.924], [2.96, 6.254, 12.89], [5.45, 6.728, 13.9], [0.465, 5.734, 13.957], [-1.962, 7.377, 13.921], [-0.066, 10.623, 13.944], [1.738, 1.604, 13.994], [-3.76, 5.332, 14.01], [3.318, 3.986, 14.172], [2.42, 8.461, 14.168], [-1.007, 3.465, 14.235], [5.628, 4.43, 15.474], [0.149, 8.06, 15.482], [-5.863, 5.036, 15.67], [-3.997, 7.436, 15.684], [2.92, 6.217, 15.7], [-3.246, 3.146, 15.752], [-1.559, 5.6, 15.762], [-0.449, 1.321, 15.78], [1.208, 3.754, 15.804], [2.329, 8.387, 17.216], [3.495, 4.071, 17.268], [5.122, 6.478, 17.261], [0.7, 6.006, 17.248], [-0.16, 10.136, 17.284], [-1.854, 7.894, 17.276], [-1.043, 3.451, 17.343], [-3.721, 5.294, 17.345], [1.701, 1.584, 17.385], [-1.469, 5.656, 18.828], [0.294, 8.076, 18.974], [-5.83, 4.928, 18.936], [1.189, 3.812, 18.847], [2.901, 6.258, 18.842], [-3.26, 3.12, 18.877], [-3.987, 7.476, 18.916], [5.562, 4.4, 18.982], [-0.571, 1.271, 18.873], [-3.595, 5.277, 20.501], [-1.862, 7.717, 20.548], [-0.131, 10.237, 20.583], [-1.033, 3.498, 20.423], [0.727, 5.925, 20.503], [2.49, 8.355, 20.598], [1.612, 1.608, 20.422], [3.328, 4.111, 20.46], [5.073, 6.567, 20.526], [-1.424, 5.585, 22.195], [0.263, 8.035, 22.164], [-5.801, 5.046, 22.147], [1.176, 3.776, 22.028], [2.935, 6.186, 22.174], [-3.12, 3.179, 22.151], [-4.1, 7.453, 22.045], [5.462, 4.35, 22.095], [-0.527, 1.373, 22.066]]}, "structure_relaxed_in_r2scan": {"lattice_angstrom": [[7.841, 5.545, 0.0], [-7.841, 5.545, 0.0], [3.481, -0.649, 41.009]], "species": ["Zn", "Zn", "Zn", "Zn", "Zn", "Zn", "Zn", "Zn", "Zn", "Ag", "Ag", "Ag", "Ag", "Ag", "Ag", "Ag", "Ag", "Ag", "Zn", "Zn", "Zn", "Zn", "Zn", "Zn", "Zn", "Zn", "Zn", "Zn", "Si", "Ge", "Si", "Ge", "Si", "Ge", "Si", "Ge", "Ge", "Si", "Ge", "Ge", "Si", "Si", "Ge", "Si", "Si", "Si", "Si", "Ge", "Si", "Ge", "Ge", "Ge", "Si", "Si", "Si", "Si", "Ge", "Ge", "Ge", "Ge", "Si", "Si", "Si", "Si", "Ge", "Ge", "Ge", "Ge", "Si", "Si", "Si", "Si", "Ge", "Ge", "Ge", "Ge", "Si", "Si", "Si", "Si", "Ge", "Ge", "Ge", "Ge", "Si", "Si", "Si", "Si", "Ge", "Ge", "Ge", "Ge", "Si", "Si", "Si", "Si", "Ge", "Ge", "Ge", "Ge", "Si", "Si", "Si", "Si", "Ge", "Ge", "Ge", "Ge", "Ge", "Ge", "Ge", "Ge", "Si", "Si", "Si", "Si", "Si", "Ge", "Si", "Si", "Ge", "Ge", "Si", "Ge", "Ge", "Si", "Ge", "Si", "Ge", "Si", "Ge", "Si", "Ag", "Zn", "Zn", "Zn", "Zn", "Zn", "Zn", "Zn", "Zn", "Zn", "Ag", "Ag", "Ag", "Ag", "Ag", "Ag", "Ag", "Ag", "Ag", "Zn", "Zn", "Zn", "Zn", "Zn", "Zn", "Zn", "Zn", "Zn", "Ag", "Ag", "Ag", "Ag", "Ag", "Ag", "Ag", "Ag", "Ag", "Zn", "Zn", "Zn", "Zn", "Zn", "Zn", "Zn", "Zn", "Zn", "Ag", "Ag", "Ag", "Ag", "Ag", "Ag", "Ag", "Ag", "Ag"], "cartesian_positions_angstrom": [[4.137, 5.398, -17.361], [1.751, 7.156, -17.317], [-0.995, 9.03, -17.307], [-0.157, 4.616, -17.258], [-1.866, 2.36, -17.272], [-2.67, 6.475, -17.203], [-4.29, 4.073, -17.198], [-7.139, 6.042, -17.239], [2.306, 2.866, -17.255], [-3.257, 8.741, -15.788], [1.237, 9.336, -15.787], [-0.414, 6.902, -15.743], [6.294, 5.626, -15.762], [3.893, 7.465, -15.62], [2.005, 5.043, -15.674], [-4.912, 6.269, -15.66], [0.17, 2.532, -15.48], [-2.166, 4.442, -15.438], [-1.017, 9.043, -14.227], [-4.506, 4.048, -14.162], [2.457, 2.939, -14.153], [4.106, 5.353, -13.977], [1.766, 7.145, -13.971], [-1.897, 1.824, -13.874], [-7.336, 5.749, -13.953], [-0.028, 5.093, -13.926], [-2.436, 6.768, -13.924], [-4.892, 6.272, -12.962], [-2.01, 8.259, -11.902], [0.05, 9.75, -11.876], [1.914, 8.223, -11.816], [3.98, 4.244, -11.791], [-1.963, 2.796, -11.74], [0.035, 4.121, -11.741], [2.053, 2.782, -11.687], [-3.985, 4.124, -11.677], [-1.923, 6.913, -9.868], [-0.034, 11.096, -9.852], [5.867, 6.955, -9.794], [1.955, 6.91, -9.804], [0.023, 5.511, -9.799], [3.929, 5.564, -9.794], [-5.882, 6.905, -9.757], [-3.915, 5.553, -9.765], [-1.952, 8.307, -7.886], [1.964, 8.321, -7.86], [-1.951, 2.766, -7.82], [-0.0, 9.705, -7.878], [1.953, 2.778, -7.819], [3.925, 4.148, -7.856], [-0.004, 4.161, -7.822], [-3.906, 4.15, -7.82], [-3.915, 5.549, -5.874], [-0.001, -0.01, -5.895], [0.001, 5.552, -5.874], [3.921, 5.536, -5.889], [1.964, 6.935, -5.89], [-1.956, 6.939, -5.897], [5.883, 6.92, -5.872], [-5.883, 6.923, -5.873], [-1.96, 8.317, -3.921], [1.96, 2.772, -3.921], [1.96, 8.317, -3.921], [-1.96, 2.772, -3.921], [-3.921, 4.158, -3.921], [0.0, 9.703, -3.921], [0.0, 4.158, -3.921], [3.921, 4.158, -3.921], [0.0, 0.0, -1.96], [3.921, 5.545, -1.96], [-3.921, 5.545, -1.96], [0.0, 5.545, -1.96], [-1.96, 6.931, -1.96], [-5.881, 6.931, -1.96], [1.96, 6.931, -1.96], [5.881, 6.931, -1.96], [1.96, 2.772, 0.0], [-1.96, 2.772, 0.0], [-1.96, 8.317, 0.0], [1.96, 8.317, 0.0], [0.0, 9.703, 0.0], [3.921, 4.158, 0.0], [-3.921, 4.158, 0.0], [0.0, 4.158, 0.0], [3.921, 5.545, 1.96], [0.0, 5.545, 1.96], [-7.841, 5.545, 1.96], [-3.921, 5.545, 1.96], [-5.881, 6.931, 1.96], [5.881, 6.931, 1.96], [-1.96, 6.931, 1.96], [1.96, 6.931, 1.96], [-1.96, 2.772, 3.921], [1.96, 8.317, 3.921], [1.96, 2.772, 3.921], [-1.96, 8.317, 3.921], [3.921, 4.158, 3.921], [0.0, 4.158, 3.921], [0.0, 9.703, 3.921], [-3.921, 4.158, 3.921], [-0.004, 5.537, 5.894], [-3.925, 5.54, 5.888], [3.922, 5.551, 5.873], [-0.002, 0.008, 5.873], [5.881, 6.94, 5.894], [1.954, 6.926, 5.876], [-5.882, 6.937, 5.891], [-1.962, 6.923, 5.877], [3.926, 4.155, 7.82], [-0.01, 9.708, 7.821], [-3.927, 4.153, 7.856], [-0.005, 4.16, 7.876], [1.946, 8.322, 7.828], [-1.958, 8.314, 7.83], [1.959, 2.777, 7.863], [-1.963, 2.769, 7.877], [3.914, 5.555, 9.773], [1.946, 6.92, 9.786], [-3.923, 5.562, 9.801], [-0.001, 11.07, 9.792], [-1.979, 6.943, 9.795], [-5.895, 6.908, 9.807], [-0.035, 5.549, 9.849], [5.897, 6.927, 9.854], [3.871, 4.067, 11.636], [2.01, 8.391, 11.689], [-0.011, 9.692, 11.728], [-1.96, 8.304, 11.76], [-3.875, 4.254, 11.804], [1.901, 2.674, 11.828], [0.034, 4.202, 11.871], [-2.015, 2.722, 11.89], [2.938, 6.249, 12.876], [5.458, 6.731, 13.878], [0.428, 5.765, 13.944], [-1.974, 7.397, 13.922], [-0.07, 10.624, 13.928], [1.749, 1.59, 13.977], [-3.752, 5.332, 14.013], [3.348, 3.959, 14.148], [2.415, 8.451, 14.176], [-0.995, 3.462, 14.227], [5.637, 4.44, 15.485], [0.132, 8.059, 15.49], [-5.883, 5.03, 15.652], [-4.0, 7.443, 15.688], [2.944, 6.203, 15.712], [-3.252, 3.118, 15.748], [-1.582, 5.59, 15.757], [-0.434, 1.326, 15.772], [1.241, 3.76, 15.8], [2.305, 8.404, 17.193], [3.524, 4.063, 17.278], [5.143, 6.465, 17.263], [0.684, 6.009, 17.21], [-0.147, 10.143, 17.287], [-1.864, 7.89, 17.268], [-1.034, 3.454, 17.306], [-3.745, 5.305, 17.311], [1.71, 1.554, 17.377], [-1.478, 5.639, 18.802], [0.283, 8.06, 18.974], [-5.808, 4.918, 18.946], [1.188, 3.814, 18.825], [2.884, 6.262, 18.816], [-3.248, 3.125, 18.853], [-3.99, 7.468, 18.912], [5.584, 4.394, 18.991], [-0.559, 1.292, 18.852], [-3.578, 5.275, 20.521], [-1.87, 7.694, 20.565], [-0.11, 10.243, 20.569], [-1.026, 3.506, 20.443], [0.72, 5.921, 20.511], [2.492, 8.355, 20.583], [1.601, 1.593, 20.444], [3.346, 4.122, 20.458], [5.066, 6.563, 20.511], [-1.409, 5.572, 22.253], [0.272, 8.034, 22.186], [-5.803, 5.016, 22.177], [1.192, 3.779, 22.025], [2.952, 6.203, 22.197], [-3.12, 3.166, 22.172], [-4.108, 7.452, 22.042], [5.486, 4.352, 22.102], [-0.55, 1.374, 22.063]]}}, {"contact_face": "(110)", "contact_strains_percent": [1.9, 1.9], "area_angstrom2": 43.5, "formula": "Ag21Ge26Si26Zn21", "electron_barrier_eV": 0.77, "hole_barrier_eV": 0.26, "interface_energy_J_per_m2": 0.81, "k_mesh": [6, 4, 1], "largest_force_eV_per_angstrom": 0.069, "relaxation_settled": true, "thickest_mixed_layer_angstrom": 0.0, "contact_atoms": 42, "contact_atoms_over_3.6_angstrom_from_the_semiconductors": 30, "structure_from_the_learned_potential": {"lattice_angstrom": [[0.0, 5.545, 0.0], [-7.841, 0.0, 0.0], [-3.816, -0.28, 41.091]], "species": ["Zn", "Zn", "Zn", "Ag", "Ag", "Ag", "Zn", "Ag", "Ag", "Zn", "Zn", "Ag", "Si", "Si", "Ge", "Ge", "Ge", "Ge", "Si", "Si", "Si", "Si", "Ge", "Ge", "Si", "Si", "Ge", "Ge", "Si", "Si", "Ge", "Ge", "Si", "Si", "Ge", "Ge", "Si", "Si", "Ge", "Ge", "Si", "Si", "Ge", "Ge", "Si", "Si", "Ge", "Ge", "Si", "Si", "Ge", "Ge", "Ge", "Ge", "Si", "Si", "Si", "Si", "Ge", "Ge", "Ge", "Ge", "Si", "Si", "Ag", "Zn", "Zn", "Ag", "Ag", "Zn", "Ag", "Ag", "Ag", "Zn", "Zn", "Zn", "Zn", "Zn", "Zn", "Ag", "Ag", "Ag", "Zn", "Zn", "Zn", "Ag", "Ag", "Ag", "Zn", "Zn", "Zn", "Ag", "Ag", "Ag"], "cartesian_positions_angstrom": [[-5.629, 1.532, -16.398], [-0.154, 5.478, -16.119], [-2.883, 3.414, -16.068], [-0.287, 2.631, -16.032], [-5.421, 4.354, -16.288], [-2.955, 0.65, -16.118], [-6.788, 3.852, -14.108], [-4.508, 2.414, -14.175], [-1.536, 4.592, -14.021], [-1.808, 1.707, -13.95], [-4.259, 5.308, -13.936], [-6.923, 0.953, -13.692], [-5.874, 2.685, -11.867], [-1.947, 2.75, -11.809], [-7.822, 4.181, -11.737], [-3.91, 4.166, -11.779], [-5.868, 1.386, -9.828], [-1.961, 1.384, -9.822], [-7.828, 5.574, -9.806], [-3.921, 5.541, -9.819], [-5.874, 2.778, -7.865], [-1.959, 2.768, -7.856], [-7.837, 4.16, -7.856], [-3.913, 4.167, -7.847], [-3.919, 0.003, -5.88], [0.002, -0.002, -5.886], [-5.879, 1.391, -5.894], [-1.955, 1.389, -5.886], [-1.96, 2.772, -3.921], [-5.881, 2.772, -3.921], [-3.921, 4.158, -3.921], [0.0, 4.158, -3.921], [0.0, 0.0, -1.96], [-3.921, 0.0, -1.96], [-1.96, 1.386, -1.96], [-5.881, 1.386, -1.96], [-5.881, 2.772, 0.0], [-1.96, 2.772, 0.0], [0.0, 4.158, 0.0], [-3.921, 4.158, 0.0], [-3.921, 0.0, 1.96], [0.0, 0.0, 1.96], [-5.881, 1.386, 1.96], [-1.96, 1.386, 1.96], [-1.96, 2.772, 3.921], [-5.881, 2.772, 3.921], [-3.921, 4.158, 3.921], [0.0, 4.158, 3.921], [-0.005, 0.002, 5.881], [-3.926, -0.002, 5.886], [-1.965, 1.388, 5.891], [-5.884, 1.388, 5.885], [-7.847, 4.162, 7.846], [-3.929, 4.153, 7.851], [-5.892, 2.763, 7.856], [-1.965, 2.772, 7.861], [-0.018, 5.534, 9.821], [-3.927, 5.564, 9.8], [-5.898, 1.375, 9.82], [-1.967, 1.375, 9.82], [-0.014, 4.152, 11.78], [-3.926, 4.173, 11.73], [-5.893, 2.741, 11.803], [-1.977, 2.672, 11.855], [-3.056, 0.94, 13.652], [-0.372, 5.264, 13.96], [-5.779, 1.674, 13.936], [-5.483, 4.56, 14.025], [-0.625, 2.368, 14.171], [-2.879, 3.849, 14.084], [-6.88, 0.605, 16.129], [-4.218, 2.607, 15.994], [-1.541, 4.21, 16.299], [-6.823, 3.369, 16.065], [-4.085, 5.454, 16.104], [-1.752, 1.39, 16.356], [-0.155, 5.148, 18.41], [-5.341, 1.48, 18.22], [-2.879, 2.998, 18.373], [-0.127, 2.37, 18.366], [-5.423, 4.251, 18.205], [-2.838, 0.214, 18.492], [-6.557, 3.293, 20.511], [-4.156, 4.693, 20.546], [-1.364, 1.221, 20.543], [-6.566, 0.516, 20.504], [-4.042, 1.971, 20.574], [-1.451, 3.972, 20.53], [-5.318, 1.254, 22.858], [-2.755, 2.92, 22.727], [-0.064, 5.067, 22.644], [-5.341, 4.032, 22.867], [-2.781, 0.133, 22.6], [-0.031, 2.293, 22.681]]}, "structure_relaxed_in_r2scan": {"lattice_angstrom": [[0.0, 5.545, 0.0], [-7.841, 0.0, 0.0], [-3.755, -0.328, 41.266]], "species": ["Zn", "Zn", "Zn", "Ag", "Ag", "Ag", "Zn", "Ag", "Ag", "Zn", "Zn", "Ag", "Si", "Si", "Ge", "Ge", "Ge", "Ge", "Si", "Si", "Si", "Si", "Ge", "Ge", "Si", "Si", "Ge", "Ge", "Si", "Si", "Ge", "Ge", "Si", "Si", "Ge", "Ge", "Si", "Si", "Ge", "Ge", "Si", "Si", "Ge", "Ge", "Si", "Si", "Ge", "Ge", "Si", "Si", "Ge", "Ge", "Ge", "Ge", "Si", "Si", "Si", "Si", "Ge", "Ge", "Ge", "Ge", "Si", "Si", "Ag", "Zn", "Zn", "Ag", "Ag", "Zn", "Ag", "Ag", "Ag", "Zn", "Zn", "Zn", "Zn", "Zn", "Zn", "Ag", "Ag", "Ag", "Zn", "Zn", "Zn", "Ag", "Ag", "Ag", "Zn", "Zn", "Zn", "Ag", "Ag", "Ag"], "cartesian_positions_angstrom": [[-5.606, 1.54, -16.46], [-0.209, 5.506, -16.131], [-2.903, 3.428, -16.042], [-0.276, 2.664, -16.074], [-5.477, 4.351, -16.314], [-2.959, 0.652, -16.102], [-6.777, 3.853, -14.072], [-4.536, 2.372, -14.169], [-1.502, 4.612, -14.0], [-1.824, 1.735, -13.942], [-4.234, 5.261, -13.933], [-6.939, 0.973, -13.685], [-5.875, 2.672, -11.815], [-1.935, 2.745, -11.779], [-7.803, 4.176, -11.713], [-3.918, 4.158, -11.761], [-5.862, 1.37, -9.795], [-1.956, 1.375, -9.804], [-7.824, 5.568, -9.785], [-3.912, 5.529, -9.796], [-5.87, 2.78, -7.85], [-1.956, 2.766, -7.845], [-7.838, 4.151, -7.846], [-3.909, 4.156, -7.833], [-3.917, 0.002, -5.878], [0.003, -0.003, -5.884], [-5.878, 1.387, -5.888], [-1.955, 1.385, -5.881], [-1.96, 2.772, -3.921], [-5.881, 2.772, -3.921], [-3.921, 4.158, -3.921], [0.0, 4.158, -3.921], [0.0, 0.0, -1.96], [-3.921, 0.0, -1.96], [-1.96, 1.386, -1.96], [-5.881, 1.386, -1.96], [-5.881, 2.772, 0.0], [-1.96, 2.772, 0.0], [0.0, 4.158, 0.0], [-3.921, 4.158, 0.0], [-3.921, 0.0, 1.96], [0.0, 0.0, 1.96], [-5.881, 1.386, 1.96], [-1.96, 1.386, 1.96], [-1.96, 2.772, 3.921], [-5.881, 2.772, 3.921], [-3.921, 4.158, 3.921], [0.0, 4.158, 3.921], [-0.006, 0.003, 5.874], [-3.928, -0.001, 5.878], [-1.967, 1.386, 5.882], [-5.887, 1.384, 5.875], [-7.849, 4.157, 7.827], [-3.938, 4.149, 7.832], [-5.898, 2.768, 7.833], [-1.968, 2.782, 7.837], [-0.023, 5.534, 9.786], [-3.938, 5.572, 9.76], [-5.909, 1.379, 9.787], [-1.974, 1.368, 9.774], [-0.047, 4.161, 11.748], [-3.932, 4.184, 11.684], [-5.903, 2.752, 11.755], [-2.008, 2.674, 11.783], [-3.053, 0.962, 13.632], [-0.337, 5.233, 13.938], [-5.778, 1.711, 13.896], [-5.442, 4.592, 13.98], [-0.64, 2.342, 14.124], [-2.873, 3.852, 14.017], [-6.865, 0.619, 16.081], [-4.192, 2.639, 16.006], [-1.57, 4.204, 16.272], [-6.825, 3.389, 15.997], [-4.112, 5.485, 16.08], [-1.703, 1.386, 16.371], [-0.172, 5.19, 18.367], [-5.353, 1.477, 18.206], [-2.855, 2.977, 18.407], [-0.096, 2.416, 18.407], [-5.446, 4.249, 18.239], [-2.849, 0.186, 18.503], [-6.532, 3.283, 20.565], [-4.157, 4.68, 20.611], [-1.379, 1.25, 20.594], [-6.61, 0.513, 20.556], [-4.049, 1.936, 20.623], [-1.424, 3.999, 20.593], [-5.322, 1.237, 22.994], [-2.752, 2.882, 22.801], [-0.046, 5.107, 22.802], [-5.348, 4.006, 22.952], [-2.776, 0.097, 22.718], [-0.018, 2.343, 22.748]]}}, {"contact_face": "(111)", "contact_strains_percent": [1.9, -0.1], "area_angstrom2": 87.0, "formula": "Ag35Ge52Si52Zn40", "electron_barrier_eV": 0.88, "hole_barrier_eV": 0.16, "interface_energy_J_per_m2": 0.84, "k_mesh": [4, 2, 1], "largest_force_eV_per_angstrom": 0.044, "relaxation_settled": true, "thickest_mixed_layer_angstrom": 0.0, "contact_atoms": 75, "contact_atoms_over_3.6_angstrom_from_the_semiconductors": 53, "structure_from_the_learned_potential": {"lattice_angstrom": [[-7.841, 0.0, 0.0], [-3.921, -11.089, 0.0], [2.0, -2.318, 39.714]], "species": ["Ag", "Ag", "Ag", "Ag", "Ag", "Zn", "Zn", "Zn", "Zn", "Ag", "Ag", "Zn", "Ag", "Ag", "Zn", "Zn", "Zn", "Ag", "Zn", "Zn", "Si", "Ge", "Si", "Ge", "Si", "Si", "Ge", "Ge", "Ge", "Ge", "Si", "Ge", "Si", "Ge", "Si", "Si", "Si", "Si", "Si", "Si", "Ge", "Ge", "Ge", "Ge", "Si", "Si", "Si", "Si", "Ge", "Ge", "Ge", "Ge", "Si", "Si", "Si", "Si", "Ge", "Ge", "Ge", "Ge", "Si", "Si", "Si", "Si", "Ge", "Ge", "Ge", "Ge", "Si", "Si", "Si", "Si", "Ge", "Ge", "Ge", "Ge", "Si", "Si", "Si", "Si", "Ge", "Ge", "Ge", "Ge", "Si", "Si", "Si", "Si", "Ge", "Ge", "Ge", "Ge", "Si", "Si", "Si", "Si", "Ge", "Ge", "Ge", "Ge", "Ge", "Ge", "Ge", "Si", "Ge", "Si", "Si", "Si", "Ge", "Si", "Si", "Si", "Si", "Ge", "Ge", "Ge", "Si", "Ge", "Ge", "Si", "Ge", "Si", "Ge", "Si", "Zn", "Zn", "Zn", "Zn", "Zn", "Zn", "Ag", "Ag", "Ag", "Ag", "Ag", "Zn", "Zn", "Zn", "Zn", "Ag", "Ag", "Ag", "Ag", "Ag", "Zn", "Zn", "Zn", "Zn", "Zn", "Ag", "Ag", "Ag", "Ag", "Ag", "Zn", "Zn", "Zn", "Zn", "Zn", "Ag", "Ag", "Ag", "Ag", "Ag", "Zn", "Zn", "Zn", "Zn", "Zn", "Ag", "Ag", "Ag", "Ag", "Ag", "Zn", "Zn", "Zn", "Zn", "Zn"], "cartesian_positions_angstrom": [[-6.377, -1.808, -16.281], [-6.3, -10.745, -16.336], [-10.504, -7.891, -16.093], [-2.846, -4.896, -16.054], [-6.017, -6.081, -15.823], [-3.319, -2.186, -15.703], [-7.908, -3.999, -15.547], [-11.24, -10.478, -15.461], [-7.692, -8.523, -15.518], [-5.119, -8.508, -14.564], [-0.934, -1.53, -14.473], [-5.003, -0.708, -14.33], [-5.109, -3.547, -14.397], [-8.81, -6.392, -14.332], [-9.616, -9.283, -13.911], [-3.971, -6.0, -13.982], [-2.129, -3.979, -13.774], [-6.957, -10.354, -13.466], [-6.89, -4.974, -13.254], [-4.111, -10.392, -13.039], [-5.905, -2.858, -11.944], [-3.964, -1.297, -11.872], [-5.816, -8.46, -11.87], [-7.743, -6.924, -11.812], [-9.766, -8.298, -11.764], [-2.019, -2.729, -11.795], [-7.846, -1.416, -11.754], [-3.907, -6.953, -11.762], [-5.861, -4.121, -9.851], [-1.959, -4.163, -9.844], [-7.812, -5.535, -9.84], [-5.889, -9.733, -9.819], [-3.941, -0.021, -9.822], [-9.779, -9.686, -9.793], [-3.929, -5.539, -9.828], [-7.823, 0.003, -9.802], [-5.882, -8.322, -7.865], [-5.872, -2.773, -7.86], [-1.95, -2.787, -7.863], [-9.802, -8.302, -7.84], [-7.834, -6.918, -7.859], [-3.91, -1.395, -7.85], [-3.926, -6.919, -7.854], [-7.831, -1.392, -7.837], [-7.839, -5.547, -5.885], [-3.92, -5.546, -5.882], [-3.917, -0.004, -5.887], [0.001, 0.001, -5.881], [-9.796, -9.7, -5.883], [-5.879, -9.698, -5.888], [-5.878, -4.157, -5.889], [-1.956, -4.158, -5.885], [-5.881, -2.772, -3.921], [-1.96, -2.772, -3.921], [-5.881, -8.317, -3.921], [-9.802, -8.317, -3.921], [-7.841, -6.931, -3.921], [-3.921, -6.931, -3.921], [-3.921, -1.386, -3.921], [-7.841, -1.386, -3.921], [-3.921, 0.0, -1.96], [0.0, 0.0, -1.96], [-3.921, -5.545, -1.96], [-7.841, -5.545, -1.96], [-5.881, -4.158, -1.96], [-1.96, -4.158, -1.96], [-5.881, -9.703, -1.96], [-9.802, -9.703, -1.96], [-5.881, -8.317, 0.0], [-9.802, -8.317, 0.0], [-1.96, -2.772, 0.0], [-5.881, -2.772, 0.0], [-3.921, -1.386, 0.0], [-7.841, -1.386, 0.0], [-3.921, -6.931, 0.0], [-7.841, -6.931, 0.0], [-3.921, -5.545, 1.96], [-7.841, -5.545, 1.96], [0.0, 0.0, 1.96], [-3.921, 0.0, 1.96], [-5.881, -9.703, 1.96], [-9.802, -9.703, 1.96], [-1.96, -4.158, 1.96], [-5.881, -4.158, 1.96], [-1.96, -2.772, 3.921], [-5.881, -2.772, 3.921], [-9.802, -8.317, 3.921], [-5.881, -8.317, 3.921], [-3.921, -6.931, 3.921], [-7.841, -6.931, 3.921], [-7.841, -1.386, 3.921], [-3.921, -1.386, 3.921], [-0.005, -0.003, 5.89], [-3.923, 0.004, 5.878], [-7.842, -5.548, 5.884], [-3.929, -5.545, 5.884], [-1.962, -4.163, 5.881], [-5.885, -4.155, 5.888], [-9.807, -9.7, 5.882], [-5.881, -9.695, 5.895], [-3.92, -1.396, 7.828], [-7.844, -1.392, 7.858], [-7.847, -6.923, 7.858], [-9.818, -8.297, 7.835], [-3.934, -6.912, 7.862], [-1.961, -2.786, 7.849], [-5.885, -2.777, 7.86], [-5.889, -8.319, 7.875], [-9.826, -9.698, 9.774], [-3.952, -0.0, 9.782], [-7.843, -5.555, 9.838], [-7.83, -0.027, 9.84], [-3.924, -5.539, 9.849], [-5.881, -9.737, 9.832], [-1.959, -4.145, 9.834], [-5.906, -4.153, 9.838], [-9.734, -8.38, 11.788], [-4.015, -1.392, 11.737], [-7.804, -6.951, 11.805], [-1.99, -2.706, 11.785], [-3.923, -6.945, 11.823], [-5.847, -8.424, 11.861], [-7.868, -1.301, 11.906], [-5.924, -2.867, 11.904], [-8.522, -10.421, 13.065], [-4.898, -4.867, 13.173], [-5.004, -10.268, 13.393], [-2.058, -4.001, 13.717], [-7.963, -5.918, 14.001], [-10.268, -8.992, 14.125], [-6.941, -0.518, 14.371], [-3.15, -6.361, 14.377], [-6.794, -8.615, 14.381], [-6.709, -3.535, 14.458], [-3.382, -1.359, 14.422], [-0.95, -2.164, 15.311], [-4.036, -3.932, 15.49], [-4.352, -8.402, 15.648], [-8.441, -10.294, 15.662], [-5.906, -6.146, 15.798], [-8.962, -7.608, 15.972], [-9.131, -4.711, 16.103], [-5.56, -10.758, 16.102], [-5.454, -1.754, 16.407], [-6.778, -4.017, 17.214], [-2.831, -1.916, 17.099], [-10.718, -10.414, 16.926], [-6.767, -8.507, 17.187], [-3.268, -6.337, 17.088], [-4.281, -8.555, 18.338], [-8.134, -6.251, 18.333], [-4.186, -4.0, 18.124], [-8.009, -1.637, 17.831], [-8.168, -10.839, 18.23], [-5.514, -6.254, 18.667], [-1.537, -3.892, 18.702], [-5.629, -1.934, 19.088], [-5.597, -10.772, 18.865], [-9.451, -8.526, 18.541], [-10.772, -10.669, 19.76], [-6.891, -8.496, 19.891], [-2.902, -6.302, 19.752], [-6.884, -4.195, 19.913], [-2.982, -1.87, 19.856], [-4.307, -8.619, 21.086], [-8.221, -6.272, 21.111], [-4.267, -4.104, 20.762], [-8.111, -1.848, 20.54], [-8.243, -10.85, 20.951], [-5.691, -1.994, 21.723], [-5.621, -10.916, 21.53], [-9.515, -8.562, 21.325], [-5.532, -6.331, 21.473], [-1.698, -3.929, 21.44], [-10.907, -10.703, 22.483], [-6.584, -8.588, 22.608], [-2.99, -6.261, 22.431], [-6.99, -4.314, 22.607], [-3.097, -1.788, 22.722]]}, "structure_relaxed_in_r2scan": {"lattice_angstrom": [[-7.841, 0.0, 0.0], [-3.921, -11.089, 0.0], [1.981, -2.325, 39.685]], "species": ["Ag", "Ag", "Ag", "Ag", "Ag", "Zn", "Zn", "Zn", "Zn", "Ag", "Ag", "Zn", "Ag", "Ag", "Zn", "Zn", "Zn", "Ag", "Zn", "Zn", "Si", "Ge", "Si", "Ge", "Si", "Si", "Ge", "Ge", "Ge", "Ge", "Si", "Ge", "Si", "Ge", "Si", "Si", "Si", "Si", "Si", "Si", "Ge", "Ge", "Ge", "Ge", "Si", "Si", "Si", "Si", "Ge", "Ge", "Ge", "Ge", "Si", "Si", "Si", "Si", "Ge", "Ge", "Ge", "Ge", "Si", "Si", "Si", "Si", "Ge", "Ge", "Ge", "Ge", "Si", "Si", "Si", "Si", "Ge", "Ge", "Ge", "Ge", "Si", "Si", "Si", "Si", "Ge", "Ge", "Ge", "Ge", "Si", "Si", "Si", "Si", "Ge", "Ge", "Ge", "Ge", "Si", "Si", "Si", "Si", "Ge", "Ge", "Ge", "Ge", "Ge", "Ge", "Ge", "Si", "Ge", "Si", "Si", "Si", "Ge", "Si", "Si", "Si", "Si", "Ge", "Ge", "Ge", "Si", "Ge", "Ge", "Si", "Ge", "Si", "Ge", "Si", "Zn", "Zn", "Zn", "Zn", "Zn", "Zn", "Ag", "Ag", "Ag", "Ag", "Ag", "Zn", "Zn", "Zn", "Zn", "Ag", "Ag", "Ag", "Ag", "Ag", "Zn", "Zn", "Zn", "Zn", "Zn", "Ag", "Ag", "Ag", "Ag", "Ag", "Zn", "Zn", "Zn", "Zn", "Zn", "Ag", "Ag", "Ag", "Ag", "Ag", "Zn", "Zn", "Zn", "Zn", "Zn", "Ag", "Ag", "Ag", "Ag", "Ag", "Zn", "Zn", "Zn", "Zn", "Zn"], "cartesian_positions_angstrom": [[-6.356, -1.772, -16.287], [-6.298, -10.76, -16.328], [-10.486, -7.909, -16.097], [-2.829, -4.891, -16.039], [-6.008, -6.087, -15.867], [-3.362, -2.172, -15.682], [-7.872, -3.991, -15.508], [-11.238, -10.47, -15.446], [-7.667, -8.488, -15.526], [-5.121, -8.496, -14.557], [-0.941, -1.497, -14.441], [-5.0, -0.745, -14.261], [-5.16, -3.572, -14.422], [-8.8, -6.383, -14.364], [-9.584, -9.284, -13.921], [-3.973, -5.987, -13.978], [-2.104, -3.992, -13.755], [-6.951, -10.334, -13.472], [-6.902, -5.0, -13.236], [-4.071, -10.356, -13.02], [-5.892, -2.843, -11.942], [-3.963, -1.296, -11.84], [-5.836, -8.469, -11.857], [-7.757, -6.938, -11.808], [-9.776, -8.321, -11.754], [-2.016, -2.723, -11.785], [-7.843, -1.41, -11.764], [-3.923, -6.97, -11.769], [-5.873, -4.125, -9.856], [-1.967, -4.171, -9.84], [-7.821, -5.545, -9.831], [-5.894, -9.736, -9.808], [-3.95, -0.014, -9.799], [-9.792, -9.69, -9.781], [-3.939, -5.545, -9.829], [-7.828, -0.01, -9.784], [-5.886, -8.324, -7.859], [-5.874, -2.776, -7.861], [-1.957, -2.791, -7.859], [-9.806, -8.298, -7.838], [-7.838, -6.919, -7.852], [-3.915, -1.4, -7.844], [-3.932, -6.923, -7.855], [-7.836, -1.4, -7.831], [-7.838, -5.545, -5.883], [-3.924, -5.547, -5.886], [-3.918, -0.003, -5.887], [0.0, 0.004, -5.88], [-9.799, -9.699, -5.885], [-5.883, -9.7, -5.886], [-5.88, -4.158, -5.889], [-1.961, -4.163, -5.885], [-5.881, -2.772, -3.921], [-1.96, -2.772, -3.921], [-5.881, -8.317, -3.921], [-9.802, -8.317, -3.921], [-7.841, -6.931, -3.921], [-3.921, -6.931, -3.921], [-3.921, -1.386, -3.921], [-7.841, -1.386, -3.921], [-3.921, 0.0, -1.96], [0.0, 0.0, -1.96], [-3.921, -5.545, -1.96], [-7.841, -5.545, -1.96], [-5.881, -4.158, -1.96], [-1.96, -4.158, -1.96], [-5.881, -9.703, -1.96], [-9.802, -9.703, -1.96], [-5.881, -8.317, 0.0], [-9.802, -8.317, 0.0], [-1.96, -2.772, 0.0], [-5.881, -2.772, 0.0], [-3.921, -1.386, 0.0], [-7.841, -1.386, 0.0], [-3.921, -6.931, 0.0], [-7.841, -6.931, 0.0], [-3.921, -5.545, 1.96], [-7.841, -5.545, 1.96], [0.0, 0.0, 1.96], [-3.921, 0.0, 1.96], [-5.881, -9.703, 1.96], [-9.802, -9.703, 1.96], [-1.96, -4.158, 1.96], [-5.881, -4.158, 1.96], [-1.96, -2.772, 3.921], [-5.881, -2.772, 3.921], [-9.802, -8.317, 3.921], [-5.881, -8.317, 3.921], [-3.921, -6.931, 3.921], [-7.841, -6.931, 3.921], [-7.841, -1.386, 3.921], [-3.921, -1.386, 3.921], [-0.003, -0.004, 5.894], [-3.919, 0.002, 5.877], [-7.838, -5.552, 5.89], [-3.927, -5.543, 5.882], [-1.959, -4.165, 5.883], [-5.885, -4.158, 5.884], [-9.806, -9.703, 5.88], [-5.88, -9.696, 5.895], [-3.919, -1.402, 7.822], [-7.844, -1.395, 7.862], [-7.844, -6.926, 7.867], [-9.812, -8.3, 7.828], [-3.929, -6.916, 7.854], [-1.956, -2.79, 7.851], [-5.885, -2.777, 7.848], [-5.883, -8.322, 7.876], [-9.82, -9.696, 9.763], [-3.951, -0.005, 9.763], [-7.834, -5.539, 9.839], [-7.824, -0.028, 9.843], [-3.92, -5.534, 9.828], [-5.878, -9.74, 9.833], [-1.957, -4.134, 9.849], [-5.893, -4.139, 9.829], [-9.752, -8.347, 11.744], [-4.024, -1.364, 11.743], [-7.802, -6.945, 11.809], [-1.997, -2.678, 11.797], [-3.936, -6.922, 11.813], [-5.846, -8.417, 11.856], [-7.85, -1.31, 11.912], [-5.917, -2.86, 11.892], [-8.452, -10.409, 13.089], [-4.872, -4.842, 13.169], [-4.962, -10.214, 13.42], [-2.088, -3.976, 13.738], [-7.962, -5.906, 14.012], [-10.252, -8.988, 14.067], [-6.934, -0.492, 14.379], [-3.158, -6.34, 14.387], [-6.79, -8.616, 14.405], [-6.682, -3.56, 14.488], [-3.344, -1.349, 14.443], [-0.9, -2.155, 15.299], [-4.076, -3.967, 15.512], [-4.338, -8.392, 15.606], [-8.452, -10.307, 15.652], [-5.923, -6.158, 15.858], [-8.988, -7.601, 15.965], [-9.124, -4.7, 16.103], [-5.558, -10.757, 16.127], [-5.444, -1.747, 16.404], [-6.772, -4.003, 17.241], [-2.824, -1.946, 17.065], [-10.714, -10.419, 16.927], [-6.794, -8.49, 17.172], [-3.255, -6.338, 17.092], [-4.302, -8.568, 18.302], [-8.139, -6.255, 18.342], [-4.17, -4.025, 18.134], [-8.002, -1.615, 17.804], [-8.176, -10.848, 18.224], [-5.506, -6.257, 18.7], [-1.504, -3.858, 18.677], [-5.641, -1.97, 19.07], [-5.606, -10.78, 18.85], [-9.475, -8.527, 18.532], [-10.773, -10.681, 19.767], [-6.908, -8.496, 19.858], [-2.894, -6.342, 19.763], [-6.885, -4.222, 19.957], [-3.007, -1.877, 19.847], [-4.315, -8.607, 21.033], [-8.22, -6.288, 21.131], [-4.272, -4.127, 20.749], [-8.124, -1.853, 20.511], [-8.234, -10.857, 20.937], [-5.702, -2.0, 21.698], [-5.605, -10.923, 21.497], [-9.511, -8.58, 21.306], [-5.532, -6.346, 21.507], [-1.702, -3.91, 21.409], [-10.919, -10.701, 22.499], [-6.602, -8.622, 22.58], [-2.981, -6.257, 22.425], [-7.012, -4.348, 22.656], [-3.116, -1.752, 22.744]]}}, {"contact_face": "(210)", "contact_strains_percent": [1.9, -3.3], "area_angstrom2": 65.2, "formula": "Ag24Ge39Si39Zn27", "electron_barrier_eV": 0.86, "hole_barrier_eV": 0.17, "interface_energy_J_per_m2": 0.86, "k_mesh": [4, 4, 1], "largest_force_eV_per_angstrom": 0.041, "relaxation_settled": true, "thickest_mixed_layer_angstrom": 0.0, "contact_atoms": 51, "contact_atoms_over_3.6_angstrom_from_the_semiconductors": 33, "structure_from_the_learned_potential": {"lattice_angstrom": [[3.921, 5.545, 0.0], [-7.841, 5.545, 0.0], [-0.26, 1.002, 38.196]], "species": ["Zn", "Zn", "Zn", "Ag", "Ag", "Zn", "Zn", "Ag", "Ag", "Zn", "Ag", "Ag", "Zn", "Zn", "Si", "Si", "Si", "Ge", "Ge", "Ge", "Ge", "Ge", "Si", "Ge", "Si", "Si", "Si", "Si", "Si", "Ge", "Ge", "Ge", "Si", "Si", "Si", "Ge", "Ge", "Ge", "Si", "Si", "Si", "Ge", "Ge", "Ge", "Si", "Si", "Si", "Ge", "Ge", "Ge", "Si", "Si", "Si", "Ge", "Ge", "Ge", "Si", "Si", "Si", "Ge", "Ge", "Ge", "Si", "Si", "Si", "Ge", "Ge", "Ge", "Si", "Si", "Si", "Ge", "Ge", "Ge", "Ge", "Si", "Ge", "Ge", "Si", "Si", "Ge", "Si", "Si", "Si", "Ge", "Ge", "Si", "Ge", "Ge", "Ge", "Si", "Si", "Zn", "Zn", "Ag", "Zn", "Zn", "Ag", "Ag", "Ag", "Zn", "Zn", "Ag", "Ag", "Zn", "Zn", "Zn", "Zn", "Ag", "Ag", "Ag", "Zn", "Zn", "Zn", "Ag", "Ag", "Ag", "Zn", "Zn", "Zn", "Ag", "Ag", "Ag", "Zn", "Zn", "Zn", "Ag", "Ag", "Ag"], "cartesian_positions_angstrom": [[0.955, 6.028, -16.064], [-4.366, 9.61, -15.903], [-0.344, 8.182, -15.475], [-0.324, 1.212, -15.813], [-5.749, 4.955, -15.248], [-0.594, 3.82, -14.882], [-5.972, 7.732, -14.548], [-3.071, 4.721, -14.288], [-2.903, 7.755, -14.406], [-2.185, 1.921, -14.018], [1.787, 4.754, -13.865], [-0.689, 6.218, -13.554], [-7.532, 5.817, -13.478], [-4.81, 6.186, -13.004], [-1.926, 8.168, -11.973], [-5.83, 8.252, -11.892], [-1.948, 2.816, -11.846], [0.018, 4.202, -11.818], [-3.971, 4.152, -11.75], [-3.861, 9.685, -11.731], [1.979, 6.955, -9.854], [-1.958, 6.916, -9.885], [0.03, 5.557, -9.834], [-5.886, 6.943, -9.809], [-3.932, 5.543, -9.798], [-3.914, 11.087, -9.784], [-1.96, 8.298, -7.894], [-1.947, 2.773, -7.868], [-5.88, 8.331, -7.848], [0.008, 4.177, -7.857], [-3.919, 4.146, -7.84], [-3.91, 9.705, -7.826], [-3.919, 5.541, -5.884], [-7.838, 5.548, -5.874], [0.001, 5.549, -5.884], [-1.958, 6.936, -5.901], [-5.876, 6.933, -5.887], [1.965, 6.937, -5.893], [-1.96, 8.317, -3.921], [-5.881, 8.317, -3.921], [-1.96, 2.772, -3.921], [-3.921, 4.158, -3.921], [-3.921, 9.703, -3.921], [0.0, 4.158, -3.921], [-3.921, 5.545, -1.96], [0.0, 0.0, -1.96], [0.0, 5.545, -1.96], [-1.96, 6.931, -1.96], [-5.881, 6.931, -1.96], [1.96, 6.931, -1.96], [-1.96, 8.317, 0.0], [-5.881, 8.317, 0.0], [-1.96, 2.772, 0.0], [-3.921, 4.158, 0.0], [-3.921, 9.703, 0.0], [0.0, 4.158, 0.0], [-3.921, 5.545, 1.96], [-7.841, 5.545, 1.96], [0.0, 5.545, 1.96], [-1.96, 6.931, 1.96], [-5.881, 6.931, 1.96], [1.96, 6.931, 1.96], [-1.96, 8.317, 3.921], [1.96, 2.772, 3.921], [-1.96, 2.772, 3.921], [-3.921, 4.158, 3.921], [-3.921, 9.703, 3.921], [0.0, 4.158, 3.921], [-3.926, 5.547, 5.888], [-7.844, 5.54, 5.888], [-0.007, 5.54, 5.884], [-1.96, 6.935, 5.897], [-5.886, 6.935, 5.894], [1.956, 6.924, 5.869], [-3.922, 9.698, 7.854], [-1.973, 2.767, 7.821], [-0.011, 4.15, 7.847], [-3.927, 4.168, 7.857], [-5.888, 8.312, 7.872], [-1.964, 8.314, 7.877], [1.957, 6.88, 9.743], [-3.911, 11.054, 9.837], [-0.032, 5.541, 9.815], [-3.93, 5.558, 9.83], [-5.889, 6.947, 9.86], [-1.98, 6.951, 9.871], [-1.989, 2.72, 11.69], [-0.042, 4.155, 11.783], [-3.947, 4.143, 11.761], [-3.895, 9.741, 11.897], [-5.931, 8.269, 11.926], [-1.946, 8.242, 11.945], [1.922, 6.544, 13.337], [-6.904, 6.282, 13.299], [-1.138, 6.168, 13.289], [-4.155, 5.303, 13.893], [-2.084, 3.69, 14.208], [-5.039, 7.793, 14.349], [0.656, 4.391, 14.488], [-2.144, 8.352, 14.651], [-4.508, 10.34, 14.657], [0.44, 6.982, 15.362], [-0.708, 1.804, 15.557], [-6.09, 5.589, 15.883], [-3.957, 3.887, 16.113], [-3.419, 6.428, 16.127], [-1.03, 4.547, 16.567], [1.417, 2.88, 16.572], [-3.827, 9.007, 16.877], [1.403, 5.377, 17.444], [-1.191, 7.282, 17.346], [-5.681, 4.363, 18.353], [0.05, 0.579, 17.916], [-2.405, 2.462, 17.697], [-5.229, 6.978, 18.409], [-0.022, 3.17, 18.876], [-2.893, 5.03, 18.403], [-2.885, 7.609, 19.319], [2.94, 4.056, 19.312], [-0.484, 5.799, 19.501], [-2.558, 9.596, 20.965], [2.167, 6.623, 19.96], [-0.175, 8.391, 19.91], [-4.21, 5.495, 20.728], [0.913, 1.083, 20.425], [-1.917, 4.005, 20.889], [-4.774, 7.977, 21.446], [0.878, 4.377, 21.287], [-1.96, 6.77, 21.713]]}, "structure_relaxed_in_r2scan": {"lattice_angstrom": [[3.921, 5.545, 0.0], [-7.841, 5.545, 0.0], [-0.263, 0.933, 38.162]], "species": ["Zn", "Zn", "Zn", "Ag", "Ag", "Zn", "Zn", "Ag", "Ag", "Zn", "Ag", "Ag", "Zn", "Zn", "Si", "Si", "Si", "Ge", "Ge", "Ge", "Ge", "Ge", "Si", "Ge", "Si", "Si", "Si", "Si", "Si", "Ge", "Ge", "Ge", "Si", "Si", "Si", "Ge", "Ge", "Ge", "Si", "Si", "Si", "Ge", "Ge", "Ge", "Si", "Si", "Si", "Ge", "Ge", "Ge", "Si", "Si", "Si", "Ge", "Ge", "Ge", "Si", "Si", "Si", "Ge", "Ge", "Ge", "Si", "Si", "Si", "Ge", "Ge", "Ge", "Si", "Si", "Si", "Ge", "Ge", "Ge", "Ge", "Si", "Ge", "Ge", "Si", "Si", "Ge", "Si", "Si", "Si", "Ge", "Ge", "Si", "Ge", "Ge", "Ge", "Si", "Si", "Zn", "Zn", "Ag", "Zn", "Zn", "Ag", "Ag", "Ag", "Zn", "Zn", "Ag", "Ag", "Zn", "Zn", "Zn", "Zn", "Ag", "Ag", "Ag", "Zn", "Zn", "Zn", "Ag", "Ag", "Ag", "Zn", "Zn", "Zn", "Ag", "Ag", "Ag", "Zn", "Zn", "Zn", "Ag", "Ag", "Ag"], "cartesian_positions_angstrom": [[0.951, 6.025, -16.026], [-4.4, 9.641, -15.878], [-0.328, 8.176, -15.538], [-0.326, 1.246, -15.781], [-5.771, 4.972, -15.289], [-0.634, 3.831, -14.898], [-5.991, 7.722, -14.532], [-3.108, 4.731, -14.343], [-2.908, 7.785, -14.392], [-2.196, 1.911, -13.982], [1.727, 4.736, -13.834], [-0.718, 6.23, -13.557], [-7.556, 5.714, -13.519], [-4.854, 6.167, -13.021], [-1.886, 8.151, -11.955], [-5.833, 8.274, -11.848], [-1.939, 2.826, -11.816], [0.011, 4.206, -11.784], [-3.953, 4.166, -11.754], [-3.842, 9.646, -11.71], [1.99, 6.949, -9.838], [-1.954, 6.915, -9.862], [0.038, 5.563, -9.802], [-5.872, 6.93, -9.791], [-3.916, 5.535, -9.774], [-3.9, 11.079, -9.774], [-1.954, 8.301, -7.879], [-1.938, 2.771, -7.861], [-5.874, 8.332, -7.843], [0.013, 4.174, -7.846], [-3.912, 4.143, -7.83], [-3.905, 9.702, -7.819], [-3.916, 5.538, -5.879], [-7.834, 5.547, -5.871], [0.006, 5.549, -5.88], [-1.956, 6.935, -5.895], [-5.872, 6.933, -5.886], [1.97, 6.939, -5.889], [-1.96, 8.317, -3.921], [-5.881, 8.317, -3.921], [-1.96, 2.772, -3.921], [-3.921, 4.158, -3.921], [-3.921, 9.703, -3.921], [0.0, 4.158, -3.921], [-3.921, 5.545, -1.96], [0.0, 0.0, -1.96], [0.0, 5.545, -1.96], [-1.96, 6.931, -1.96], [-5.881, 6.931, -1.96], [1.96, 6.931, -1.96], [-1.96, 8.317, 0.0], [-5.881, 8.317, 0.0], [-1.96, 2.772, 0.0], [-3.921, 4.158, 0.0], [-3.921, 9.703, 0.0], [0.0, 4.158, 0.0], [-3.921, 5.545, 1.96], [-7.841, 5.545, 1.96], [0.0, 5.545, 1.96], [-1.96, 6.931, 1.96], [-5.881, 6.931, 1.96], [1.96, 6.931, 1.96], [-1.96, 8.317, 3.921], [1.96, 2.772, 3.921], [-1.96, 2.772, 3.921], [-3.921, 4.158, 3.921], [-3.921, 9.703, 3.921], [0.0, 4.158, 3.921], [-3.922, 5.548, 5.888], [-7.842, 5.547, 5.882], [-0.005, 5.545, 5.879], [-1.958, 6.942, 5.897], [-5.882, 6.94, 5.895], [1.957, 6.931, 5.87], [-3.914, 9.705, 7.842], [-1.966, 2.78, 7.815], [-0.008, 4.164, 7.842], [-3.921, 4.184, 7.865], [-5.885, 8.326, 7.867], [-1.955, 8.328, 7.872], [1.97, 6.89, 9.725], [-3.898, 11.076, 9.809], [-0.022, 5.567, 9.79], [-3.909, 5.591, 9.826], [-5.881, 6.965, 9.854], [-1.966, 6.988, 9.87], [-1.971, 2.755, 11.666], [-0.037, 4.19, 11.758], [-3.917, 4.184, 11.77], [-3.877, 9.763, 11.862], [-5.918, 8.323, 11.906], [-1.919, 8.281, 11.964], [1.938, 6.59, 13.344], [-6.872, 6.303, 13.314], [-1.116, 6.186, 13.268], [-4.142, 5.308, 13.934], [-2.106, 3.648, 14.17], [-5.023, 7.818, 14.345], [0.664, 4.386, 14.471], [-2.1, 8.328, 14.673], [-4.5, 10.375, 14.651], [0.478, 6.975, 15.375], [-0.692, 1.824, 15.592], [-6.078, 5.572, 15.853], [-3.928, 3.868, 16.122], [-3.443, 6.442, 16.183], [-1.078, 4.529, 16.533], [1.449, 2.878, 16.57], [-3.826, 9.004, 16.858], [1.34, 5.375, 17.456], [-1.172, 7.261, 17.327], [-5.699, 4.342, 18.326], [0.022, 0.543, 17.891], [-2.378, 2.454, 17.729], [-5.242, 6.935, 18.401], [0.028, 3.136, 18.847], [-2.922, 4.999, 18.413], [-2.897, 7.565, 19.294], [2.912, 4.019, 19.274], [-0.504, 5.742, 19.48], [-2.596, 9.557, 20.917], [2.167, 6.609, 19.972], [-0.2, 8.323, 19.896], [-4.232, 5.443, 20.714], [0.901, 1.065, 20.411], [-1.946, 3.932, 20.868], [-4.789, 7.946, 21.42], [0.864, 4.329, 21.261], [-1.967, 6.702, 21.668]]}}], "run_times": ["structure search with the learned potential PET-MAD, 5 runs (94 to 187 atoms): 445 to 737 s each on 16 vCPUs (AMD EPYC, Intel Xeon).", "r²SCAN relaxation in our DFT code, 4 runs (94 to 187 atoms): 94 to 255 s each on 16 vCPUs (AMD EPYC).", "r²SCAN single point in our DFT code (187 atoms): 558 s on 60 vCPUs (AMD EPYC).", "r²SCAN single point in our DFT code, 3 runs (94 to 179 atoms): 152 to 207 s each on 16 vCPUs (AMD EPYC, Intel Xeon)."]}